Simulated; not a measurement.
{"formula": "TlInGa2Br8", "space_group": "I-4m2", "property": "effective masses", "method": {"name": "r²SCAN+rVV10 without spin–orbit coupling or phonons, as the bare bands' conductivity masses, averaged over each edge's carriers at 300 K", "program": "The DFT code and BoltzTraP2 26.3.1", "known_error": "Without spin–orbit coupling, masses in compounds of Tl, Pb, Bi, Po or At can be far off, and in our tests on two lead chalcogenides were about four times the measured ones or more."}, "notes": ["A carrier's mass is the harmonic mean over directions.", "The distance to the next band is the least at one k-point, among the states within 0.1 eV of the edge.", "Spin–orbit coupling on its heavy atoms can change the masses markedly.", "Coordinates of k are in the reciprocal axes of the conventional cell.", "The remaining notes are on the crystal's structure and ground state.", "Without spin–orbit coupling, the gap in r²SCAN+rVV10 of a halide of Tl or Pb is typically about 10% too narrow.", "With spin–orbit coupling a gap in r²SCAN+rVV10 is usually too narrow, so it needn't be nearer the real one than the gap without."], "structure": {"cell": {"a": 10.2, "c": 8.393}, "sites": [["Tl", "2a", 0, 0, 0], ["In", "2c", 0, 0.5, 0.25], ["Ga", "2b", 0, 0, 0.5], ["Ga", "2d", 0, 0.5, 0.75], ["Br", "8i", 0.1853, 0, 0.6647], ["Br", "8i", 0.3163, 0, 0.0837]], "relaxed_in": "r²SCAN+rVV10", "starting_structure": "a calculated one from the Alexandria database"}, "values": {"electron_mass_mₑ": 0.69, "electron_masses_by_direction_mₑ": {"in the ab plane": 0.46, "along c": 47}, "electron_density_of_states_mass_mₑ": 2.6, "effective_density_of_conduction_states_at_300_K_per_cm3": 1.1e+20, "conduction_bottom_at": "zone-boundary point k = (0.5, 0.5, 0.5)", "distance_to_the_next_conduction_band_eV": 0.09, "hole_mass_mₑ": 1.3, "hole_masses_by_direction_mₑ": {"in the ab plane": 0.88, "along c": 12}, "hole_density_of_states_mass_mₑ": 2.7, "effective_density_of_valence_states_at_300_K_per_cm3": 1.1e+20, "valence_top_at": "zone-boundary point k = (0.5, 0.5, 0)", "distance_to_the_next_valence_band_eV": 0.67}, "ground_state": {"method": "r²SCAN+rVV10", "program": "dft", "energy_above_hull_meV_per_atom": 41, "magnetic_order": "none"}, "notes_on_the_results": {"notes": ["The conduction band comes within 0.02 eV of its bottom at the zone-boundary point k = (0.5, 0.5, 0) too."]}, "run_times": {"this_property": ["r²SCAN+rVV10 single point with band energies (12 atoms, 3×3×3 k-mesh, bands at 18 k-points): 23 s on 4 vCPUs (Intel Xeon).", "r²SCAN+rVV10 single point with band energies, 5 runs (12 atoms, 3×3×3 k-mesh): from 7 s (bands at 145 k-points) to 51 s (bands at 320 k-points) on 16 vCPUs, summing to 1.9 min.", "BoltzTraP2, band interpolation and Boltzmann transport (12 atoms, 3 bands, 498 irreducible k-points): 9 s on 4 vCPUs (AMD EPYC).", "Together these used 33 vCPU-minutes."]}}